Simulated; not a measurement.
{"formula": "ZrMnP", "space_group": "P2_1/m", "property": "plasma frequency and Fermi velocity", "method": {"name": "r²SCAN", "program": "The DFT code and BoltzTraP2 26.3.1", "known_error": "In our tests on 28 metals, its plasma frequencies missed the measured ones by 13% in the median and were mostly too high, most of all in the magnets Fe and FeSn, at 1.7 and 2.6 times the measured."}, "notes": ["BoltzTraP2 interpolated the bands from 4318 irreducible k-points. The sums over the Fermi surface are at 300 K, without spin–orbit coupling. The plasma frequency is Drude's, unscreened. All electrons are taken to have one mean free path λ, which isn't calculated. Correlations that make electrons heavier are left out.", "These are the figures of the magnetic order that is given, and can change much with that order.", "The remaining notes are on the crystal's structure and ground state.", "r²SCAN can give a metal moments that are too large, or that the real one lacks, and can choose the wrong order."], "caution": "The crystal's structure or ground state is in some doubt; see the notes after the results.", "structure": {"cell": {"a": 6.545, "b": 3.637, "c": 11.346, "beta": 89.88}, "sites": [["Zr", "2e", 0.033, 0.25, 0.2842], ["Zr", "2e", 0.5326, 0.25, 0.3816], ["Zr", "2e", 0.6497, 0.25, 0.0842], ["Mn", "2e", 0.0043, 0.25, 0.9152], ["Mn", "2e", 0.1367, 0.25, 0.5403], ["Mn", "2e", 0.6411, 0.25, 0.7988], ["P", "2e", 0.2355, 0.25, 0.0791], ["P", "2e", 0.263, 0.25, 0.7491], ["P", "2e", 0.7653, 0.25, 0.585]], "relaxed_in": "r²SCAN", "starting_structure": "a calculated one from the Alexandria database"}, "values": {"plasma_frequency_eV": 1.97, "rms_fermi_velocity_1e5_m_per_s": 2.17, "resistivity_times_mean_free_path_1e-16_ohm_m2": 30.2, "lowest_plasma_frequency_eV": 1.73, "highest_plasma_frequency_eV": 2.25, "resistivity_times_mean_free_path_along_best_axis_1e-16_ohm_m2": 25.2, "resistivity_times_mean_free_path_along_worst_axis_1e-16_ohm_m2": 36.5, "spin_polarisation_of_current_percent": -4}, "ground_state": {"method": "r²SCAN", "program": "dft", "energy_above_hull_meV_per_atom": 13, "magnetic_order": "ferrimagnetic"}, "notes_on_the_results": {"notes": ["The plasma frequency is 2.25 eV at 5° from the normal to the bc plane, 1.90 along b and 1.73 at 5° from c, with a root mean square of 1.97.", "The resistivity times λ is 25.2 × 10⁻¹⁶ Ω m² at 9° from the normal to the bc plane, 30.8 along b and 36.5 at 9° from c, with a harmonic mean of 30.2.", "The mean plasma frequency is 1.37 eV for the majority spin and 1.42 eV for the minority spin, which add in squares. In these sums the two spins have 0.18 and 0.29 states per eV and atom, with root-mean-square velocities of 2.44 and 1.99 × 10⁵ m/s. With one relaxation time, the current's spin polarisation is 4%, in favour of the minority spin.", "The remaining notes are on the crystal's structure and ground state.", "The crystal lies 13 meV per atom above another structure of this formula, one from the Materials Project in space group Pnma."]}, "run_times": {"this_property": ["r²SCAN single point with band energies, 21 runs (18 atoms, 336 k-points, spin-polarised): from 42 s (bands at 370 k-points) to 3.0 min (bands at 480 k-points) on 16 vCPUs, summing to 25 min.", "BoltzTraP2, band interpolation and Boltzmann transport, 4 runs (18 atoms): from 3 s (14 bands, 80 irreducible k-points) to 10 s (15 bands, 1,482 irreducible k-points) on 4 vCPUs (Intel Xeon), summing to 20 s.", "BoltzTraP2, band interpolation and Boltzmann transport (18 atoms, 15 bands, 4,318 irreducible k-points): 60 s on 32 vCPUs (AMD EPYC).", "Together these used 7.2 vCPU-hours."]}}